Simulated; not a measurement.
{"fragment": "cyclo[CH2CH2CH2CH2CH]", "formula": "C5H9", "face": "Co(0001)", "about": "Part of a network of reactions for the thermal atomic layer deposition of Co on itself. The slab was cut from the crystal at rev-vdW-DF2's lattice (a = 2.478, c = 4.003 Å), and is 6.0 Å thick, with its lowest 50% of atoms held. It's a magnet in rev-vdW-DF2, with up to 1.7 μB on an atom, and the learned potentials that proposed its structures take no spin. In rev-vdW-DF2's tests of this slab with Cl, CO and an adatom, a finer k-mesh than the energies' moved an energy of adsorption by up to 0.02 eV (1.2%), a wider cell (where the site was the same) by 0.01 eV (0.7%), and more held layers by 0.02 eV (0.9%), where the percentages are of those energies' mean size. r²SCAN+rVV10 makes the clean slab a stronger magnet than rev-vdW-DF2 does (1.80 μB an atom against 1.67), and can stand apart on it: counted from CH₄ and H₂, it puts a C atom 0.67 eV higher, against at most 0.13 on the pure metals without spin.", "method": "Plane-wave PAW DFT. rev-vdW-DF2 made the structures and vibrations, from starts that learned potentials proposed, and r²SCAN+rVV10, optB88-vdW and RPBE are single points on those structures. optB88-vdW is close kin to rev-vdW-DF2, so their agreement shows little, and RPBE has no dispersion, so it binds large fragments too weakly. A star marks what is adsorbed. Each fragment is alone in its cell on a clean face, where a film that grows is crowded and rough. Energies are electronic, with no zero-point energy unless they say so. The slab is Co64, with its lowest 32 atoms held, in a cell of 0.85 nm² by 25 Å, with a dipole correction. Its k-mesh is 2×2 shifted for structures and 3×3 shifted for energies, which are extrapolated from a Gaussian smearing of 0.2 eV. Each energy had a search for lower electronic states. rev-vdW-DF2's also tested for a magnet, and the other methods have spin only where it found one. Free molecules and solids were relaxed in rev-vdW-DF2 too, in cells and meshes of their own, and each method has one cutoff for them and the slab. Atoms count as bonded within 1.22 times the sum of their covalent radii plus 0.1 Å, and hollows of different stacking aren't told apart. Wavenumbers are with the slab held still, so by the reduced mass the stretch of a bond to one of its atoms is too low, by up to about half where that atom is much the lighter.", "search": "The learned potential PET-MAD relaxed 112 starts, which were made by docking it at random sites. It then tried 96 changes to the lowest. Another learned potential relaxed 144 more starts. DFT relaxed 5 of the proposed structures.", "known_errors": ["Against 9 binding energies of H, O and small molecules on Ru, Rh and Ir, derived from measurements, the mean absolute error was 0.33 eV (29% of the mean size) in rev-vdW-DF2, 0.49 (43%) in r²SCAN+rVV10, 0.33 (29%) in optB88-vdW and 0.29 (25%) in RPBE. In rev-vdW-DF2, all of them were too strong. RPBE's error is mostly that of NH₃ and two alkanes, which it binds too weakly or not at all. In rev-vdW-DF2, 7 differences between them of over 0.2 eV (0.61 on average) were 25% off, and 100% had the right sign. So rev-vdW-DF2 missed our pass mark (0.2 eV and 25%, with differences under 50% off and 85% right in sign). Trends between faces are barely tested. No measured case had a halogen, a precursor or a large ligand, or was on Mo or a compound.", "A random 75 early fragments were searched again, about three times as hard and from another seed. In rev-vdW-DF2 that found a state over 0.1 eV lower (3% of a mean formation energy) in 6 of them, by at most 0.8 eV. The larger ones among them had had about 50 to 65 starts on PET-MAD, where later ones have 112."], "first_starts_that_became_something_else_on_PET-MAD": {"cyclo[CCH2CH2CH2CH]* + 2 H*": 2, "cyclo[CH2CH2CH2CHCH]* + H*": 1}, "formation_energy_eV": {"reaction": "5 CH4(g) → cyclo[CH2CH2CH2CH2CH]* + 5.5 H2(g)", "rev-vdW-DF2": 3.49, "r²SCAN+rVV10": 3.81, "optB88-vdW": 3.6, "RPBE": 5.47, "range": "1.98 eV, 48% of their mean size (0.32 eV without RPBE)", "signs": "agree"}, "in_rev-vdW-DF2": {"bonded": "C to 3 Co; C to 1 Co", "bonds_to_the_slab_Å": {"C1–Co(s)": [2.13, 2.16, 2.3], "C12–Co(s)": [2.33]}, "own_bonds_Å": {"C1–C3": 1.55, "C3–C6": 1.53, "C6–C9": 1.53, "C1–C12": 1.54, "C9–C12": 1.54, "C12–H13": 1.16}, "bader_charge_e": -0.3, "bader_charges_e": {"C1": -0.32, "C3": -0.03, "C6": 0.04, "C9": 0.05, "C12": -0.04}, "work_function_eV": {"clean": 5.21, "with_it": 4.0}, "d_band_centre_of_the_bonded_atoms_when_clean_eV": -1.39, "moment_of_the_cell_μB": {"clean": 106.89, "with_it": 106.2}, "largest_move_of_a_slab_atom_Å": 0.14, "wavenumbers_cm-1": "68 74 125 156 186 211 278 345 543 625 779 825 836 852 895 901 985 1008 1015 1062 1120 1139 1188 1195 1217 1257 1261 1285 1295 1409 1424 1432 1444 2269 2463 2531 2876 2935 2937 2973 2994 2997", "poses_and_their_eV_above_it_on_the_structures_mesh": [["C to 3 Co; C to 1 Co", 0.0], ["C to 3 Co; C to 1 Co", 0.02], ["C to 2 Co; H to 1 Co", 0.16], ["C to 2 Co; H to 1 Co", 0.17]], "structure_Å": "C1 0.00 0.00 1.74; H2 -0.10 -1.12 1.90; C3 -1.15 0.73 2.47; H4 -1.69 0.01 3.12; H5 -1.99 1.16 1.83; C6 -0.49 1.86 3.26; H7 -0.35 2.74 2.59; H8 -1.09 2.19 4.12; C9 0.88 1.29 3.65; H10 0.78 0.61 4.51; H11 1.61 2.07 3.91; C12 1.30 0.46 2.42; H13 1.95 1.16 1.77; H14 1.97 -0.38 2.65; Co(s) -0.09 -1.30 0.05; Co(s) -1.34 0.86 0.08; Co(s) 1.16 0.86 0.14"}, "run_times": ["a search for a fragment's poses with the learned potential PET-MAD (78 atoms): 778 s on 16 vCPUs (Intel Xeon).", "relaxations with a learned potential, and not DFT (78 atoms): 19 s on one shared H100.", "rev-vdW-DF2 relaxation of a slab, 6 runs (64 to 78 atoms): 82 to 591 s each on 16 vCPUs (AMD EPYC, Intel Xeon).", "rev-vdW-DF2 single point on a slab, with a search for lower electronic states, 3 runs (64 to 78 atoms): 125 to 431 s each on 16 vCPUs (AMD EPYC, Intel Xeon).", "r²SCAN+rVV10 single point on a slab, with a search for lower electronic states, 2 runs (64 to 78 atoms): 301 to 1,005 s each on 16 vCPUs (AMD EPYC, Intel Xeon).", "optB88-vdW single point on a slab, with a search for lower electronic states, 2 runs (64 to 78 atoms): 136 to 772 s each on 16 vCPUs (AMD EPYC, Intel Xeon).", "RPBE single point on a slab, with a search for lower electronic states, 2 runs (64 to 78 atoms): 103 to 294 s each on 16 vCPUs (AMD EPYC).", "rev-vdW-DF2 force constants of an adsorbate by finite differences in the DFT code, 3 runs (78 atoms): 698 to 1,014 s each on 16 vCPUs (AMD EPYC, Intel Xeon)."]}